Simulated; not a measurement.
{"formula": "Rb4RhO4", "space_group": "I4/m", "property": "refractive index and optical absorption", "method": {"name": "r²SCAN by independent particles, moved to HSE06's gap, without excitons, local fields, phonons or spin–orbit coupling", "program": "dft", "known_error": "We have no test on magnets, and in our tests on 54 other crystals with direct gaps over 1.2 eV, it missed the refractive index measured below the gap by 3% on average."}, "notes": ["In a magnet one shift for all transitions is crude, and those within an ion's own shell, which colour many such crystals, are missing.", "The onsets share the error of HSE06's gap. In our one test on a magnet of a 4d or 5d metal HSE06's gap was about 2 eV wider than the measured one, and in 44 magnetic insulators of 3d metals it missed by 0.7 eV on average.", "The remaining notes are on the crystal's structure and ground state.", "r²SCAN can choose the wrong magnetic order, or give one to a crystal that really has none."], "caution": "Some of these results are doubtful; see the notes after them.", "values": {"refractive_index_at_long_wavelengths": 1.88, "electronic_permittivity": 3.53, "refractive_index_at_589_nm": 2.02, "refractive_index_at_589_nm_by_polarisation": {"across c": 2.15, "along c": 1.73}, "birefringence_at_long_wavelengths": 0.312, "birefringence_at_589_nm": 0.42, "abbe_number": null, "onset_of_direct_absorption_at_1_per_μm_eV": 2.71, "onset_above_band_gap_eV": 0.19, "onset_of_direct_absorption_at_10_per_μm_eV": 2.77, "direct_absorption_at_589_nm_per_μm": 0, "efficiency_of_an_ideal_solar_cell_0.5_μm_thick_by_direct_absorption_percent": 6.7}, "structure": {"cell": {"a": 10.026, "c": 4.225}, "sites": [["Rb", "8h", 0.2474, 0.4027, 0], ["Rh", "2a", 0, 0, 0], ["O", "8h", 0.0769, 0.1751, 0]], "relaxed_in": "r²SCAN", "starting_structure": "a calculated one, made by putting other elements into a structure from the Materials Project or the Crystallography Open Database and relaxing it with the learned potential PET-OMat"}, "ground_state": {"method": "r²SCAN", "program": "dft", "energy_above_hull_meV_per_atom": 0, "magnetic_order": "antiferromagnetic"}, "notes_on_the_results": {"notes": ["Every transition is moved up by 1.19 eV, which makes the least direct gap 2.55 eV, as in HSE06. The band gap in HSE06 is 2.52 eV, and without phonons nothing is absorbed between the two.", "The transition across r²SCAN's least direct gap is forbidden or nearly so: its Kane energy 2|p|²/m is under 0.01 eV. No transition at that point up to 3.0 eV higher has a mean Kane energy of 1 eV.", "Some polarisation reaches 1 per μm at 2.70 eV, and at 2.92 eV all of them do, a spread of 0.22 eV. By axis, it is first reached at 2.92 eV across c and 2.71 eV along c. In between, the strongest absorption falls back to 0.48 per μm, at 2.87 eV.", "Up to 10 eV, the mean ε₂, smoothed by 0.1 eV, has 8 peaks, of which the lowest in energy and the most prominent are 0.50 at 2.8 eV, 7.5 at 3.5 eV, 3.7 at 4.1 eV and 3.7 at 7.6 eV.", "The mean index rises by 0.1849 from 656 to 486 nm, for an Abbe number of 5.5, which doesn't count, since the crystal absorbs at or near those wavelengths.", "Sunlight (AM1.5G) offers 6.0 mA/cm² above the band gap of 2.52 eV, of which a film 500 nm thick on a mirror, with no reflection at its front, absorbs 3.3. With only the radiative loss of a perfect absorber with that gap, a film's efficiency would be 6.7%.", "The order of its spins splits polarisations that the given structure makes alike, so the spread of the onsets is unsure, and the birefringence may owe something to that order.", "The remaining notes are on the crystal's structure and ground state.", "Without a U, the gap in r²SCAN of a compound with moments on an open d shell can be several times too narrow.", "The ground state leaves out spin–orbit coupling, which is strong on Rh, and can change or remove the moments, and with them the order and any gap."]}, "run_times": {"this_property": ["HSE06 single point with band energies (18 atoms, 18 k-points, bands at 6 k-points, spin-polarised): 75 s on 16 vCPUs (Intel Xeon).", "r²SCAN single point with independent-particle optics (18 atoms, 96 k-points, 166 bands, k·p interpolation between the k-points, spin-polarised): 86 s on 16 vCPUs (Intel Xeon).", "r²SCAN single point with independent-particle optics (18 atoms, 96 k-points, 1 k-point for the optics, 37 empty bands, spin-polarised): 1.9 min on 16 vCPUs (Intel Xeon).", "Together these used 74 vCPU-minutes."]}}